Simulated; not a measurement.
{"formula": "CsCeS2", "space_group": "P6_3/mmc", "property": "effective masses", "method": {"name": "r²SCAN+rVV10 without spin–orbit coupling or phonons, as the bare bands' conductivity masses, averaged over each edge's carriers at 300 K", "program": "The DFT code and BoltzTraP2 26.3.1", "known_error": "We have no test on magnets or on bands as narrow as its holes', whose masses depend strongly on the functional, and whose real carriers often hop as small polarons."}, "notes": ["A carrier's mass is the harmonic mean over directions.", "The distance to the next band is the least at one k-point, among the states within 0.1 eV of the edge.", "A density-of-states mass is that of one band with both spins which would hold as many carriers.", "The moments are held in their order, which a real crystal may have lost at 300 K. Another order, even of nearly the same energy, can halve or double a heavy mass.", "Values are capped at 50 mₑ. A heavier mass is only rough, and the interpolation's noise can make it far too light.", "The remaining notes are on the crystal's structure and ground state.", "r²SCAN leaves the 4f electron of trivalent Ce at the Fermi level, which can make an insulator a metal. A partly filled 4f shell has several states in r²SCAN, and a calculation can end in one that is up to 0.1 eV per atom above the lowest.", "Beside the open 4f shell of trivalent Ce, Eu or Yb, the gap in r²SCAN+rVV10 usually opens at the 4f levels, and was 4 to 8 times too narrow in our tests on five oxides.", "r²SCAN+rVV10 can choose the wrong magnetic order, or give one to a crystal that really has none."], "caution": "Some of these results are doubtful; see the notes after them.", "structure": {"cell": {"a": 4.254, "c": 16.024}, "sites": [["Cs", "2c", "1/3", "2/3", 0.25], ["Ce", "2a", 0, 0, 0], ["S", "4f", "1/3", "2/3", 0.5941]], "relaxed_in": "r²SCAN+rVV10", "starting_structure": "a calculated one from the Open Quantum Materials Database"}, "values": {"electron_mass_mₑ": 0.84, "electron_masses_by_direction_mₑ": {"in the ab plane": 0.91, "along c": 0.72}, "electron_density_of_states_mass_mₑ": 1.0, "effective_density_of_conduction_states_at_300_K_per_cm3": 2.6e+19, "conduction_bottom_at": "M", "distance_to_the_next_conduction_band_of_its_spin_eV": 0.14, "distance_to_the_conduction_bottom_of_the_other_spin_eV": 0.14, "hole_mass_mₑ": 37, "hole_masses_by_direction_mₑ": {"in the ab plane": 24, "along c": "over 50"}, "hole_density_of_states_mass_mₑ": 20, "effective_density_of_valence_states_at_300_K_per_cm3": 2.3e+21, "valence_top_at": "K", "distance_to_the_next_valence_band_of_its_spin_eV": 0.0, "distance_to_the_valence_top_of_the_other_spin_eV": 2.11}, "ground_state": {"method": "r²SCAN+rVV10", "program": "dft", "energy_above_hull_meV_per_atom": 0, "magnetic_order": "ferromagnetic", "kind_of_order_is_decided_in_this_method": false}, "notes_on_the_results": {"notes": ["Holes, whose edge lies at K: 24.5 mₑ in the ab plane and 7000 along c, with a harmonic mean of 36.6. Their density-of-states mass, that of one band with both spins which would hold as many carriers as all their valleys do, is 20.4 mₑ. Two bands of one spin meet at the edge, to within 5 meV. The other spin's edge lies about 2.11 eV lower.", "The gap of these bands, 0.69 eV, is well under HSE06's, 2.86, so their edges may be other states than the real ones, or have other shapes.", "The conduction band may be cerium's 4f, which r²SCAN misplaces.", "The remaining notes are on the crystal's structure and ground state.", "The magnetic order is undecided, since the lowest states are too close to rank with confidence.", "The gap depends on the order: in r²SCAN+rVV10 and on the same k-points, another state, with opposed spins and no net moment, has a gap that is 0.06 eV wider."]}, "run_times": {"this_property": ["r²SCAN+rVV10 single point with band energies, 6 runs (8 atoms, 243 k-points, spin-polarised): from 29 s (bands at 28 k-points) to 80 s (bands at 320 k-points) on 16 vCPUs (Intel Xeon), summing to 4.3 min.", "BoltzTraP2, band interpolation and Boltzmann transport (8 atoms, 12 bands, 176 irreducible k-points): 18 s on 4 vCPUs (AMD EPYC).", "Together these used 69 vCPU-minutes."]}}